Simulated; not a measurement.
{"formula": "Sr2Ir4Sn3Ge", "space_group": "P-4m2", "property": "plasma frequency and Fermi velocity", "method": {"name": "r²SCAN", "program": "The DFT code and BoltzTraP2 26.3.1", "known_error": "In our tests on 28 metals, its plasma frequencies missed the measured ones by 13% in the median and were mostly too high, most of all in the magnets Fe and FeSn, at 1.7 and 2.6 times the measured."}, "notes": ["BoltzTraP2 interpolated the bands from 252 irreducible k-points. The sums over the Fermi surface are at 300 K, without spin–orbit coupling. The plasma frequency is Drude's, unscreened. All electrons are taken to have one mean free path λ, which isn't calculated. Correlations that make electrons heavier are left out."], "structure": {"cell": {"a": 4.462, "c": 10.794}, "sites": [["Sr", "2g", 0, 0.5, 0.2502], ["Ir", "1a", 0, 0, 0], ["Ir", "1b", 0.5, 0.5, 0], ["Ir", "2g", 0, 0.5, 0.6223], ["Sn", "1c", 0.5, 0.5, 0.5], ["Sn", "2g", 0, 0.5, 0.8692], ["Ge", "1d", 0, 0, 0.5]], "relaxed_in": "r²SCAN", "starting_structure": "a calculated one from the Alexandria database"}, "values": {"plasma_frequency_eV": 3.65, "rms_fermi_velocity_1e5_m_per_s": 5.0, "resistivity_times_mean_free_path_1e-16_ohm_m2": 19.4, "lowest_plasma_frequency_eV": 1.87, "highest_plasma_frequency_eV": 4.28, "resistivity_times_mean_free_path_along_best_axis_1e-16_ohm_m2": 14.3, "resistivity_times_mean_free_path_along_worst_axis_1e-16_ohm_m2": 66.8}, "ground_state": {"method": "r²SCAN", "program": "dft", "energy_above_hull_meV_per_atom": 54, "magnetic_order": "none"}, "notes_on_the_results": {"notes": ["The plasma frequency is 4.28 eV in the ab plane and 1.87 along c, with a root mean square of 3.65. On their own k-mesh, these sums have 0.44 states per eV and atom at the Fermi level.", "The resistivity times λ is 14.3 × 10⁻¹⁶ Ω m² in the ab plane and 66.8 along c, with a harmonic mean of 19.4."]}, "run_times": {"this_property": ["r²SCAN single point with band energies (10 atoms, 200 k-points, bands at 50 k-points): 28 s on 4 vCPUs (AMD EPYC).", "r²SCAN single point with band energies, 4 runs (10 atoms, 200 k-points): from 17 s (bands at 105 k-points) to 32 s (bands at 320 k-points) on 16 vCPUs (AMD EPYC), summing to 1.7 min.", "BoltzTraP2, band interpolation and Boltzmann transport, 3 runs (10 atoms, 9 bands): from 3 s (105 irreducible k-points) to 4 s (252 irreducible k-points) on 4 vCPUs (AMD EPYC), summing to 11 s.", "Together these used 30 vCPU-minutes."]}}